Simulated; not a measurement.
{"formula": "K7NbAs4", "space_group": "Pmn2_1", "property": "spin–orbit splittings at the band edges", "method": {"name": "r²SCAN with spin–orbit coupling", "program": "dft", "known_error": "In our tests on 11 semiconductors with no atom heavier than tellurium, r²SCAN's split-off energies were typically 5% under the measured ones (in Carrier and Wei, arXiv:cond-mat/0403409), while its gaps are usually too narrow, and its spin splittings have had only one test against measurement (Sakano et al., arXiv:1205.3005)."}, "notes": ["The bands, and so the gap, were made self-consistent with spin–orbit coupling, with no atom moved.", "Coordinates of k are in the reciprocal axes of the conventional cell.", "The remaining notes are on the crystal's structure and ground state.", "The gap in r²SCAN+rVV10 is typically 20 to 30% too narrow, by our tests."], "structure": {"cell": {"a": 10.135, "b": 9.12, "c": 8.222}, "sites": [["K", "2a", 0, 0.0404, 0], ["K", "2a", 0, 0.3418, 0.2053], ["K", "2a", 0, 0.9109, 0.4727], ["K", "4b", 0.2093, 0.5348, 0.4921], ["K", "4b", 0.2149, 0.1667, 0.6628], ["Nb", "2a", 0, 0.6779, 0.8679], ["As", "2a", 0, 0.4127, 0.7889], ["As", "2a", 0, 0.685, 0.1696], ["As", "4b", 0.2057, 0.811, 0.772]], "relaxed_in": "r²SCAN+rVV10", "starting_structure": "a measured one from the Crystallography Open Database"}, "values": {"r²SCAN_gap_without_the_coupling_eV": 1.6, "r²SCAN_gap_with_the_coupling_eV": 1.58, "valence_top_at": "near k = (0, 0.08, 0)", "conduction_bottom_at": "zone-boundary point k = (0.5, 0.5, 0.5)", "valence_spin_splitting_meV": 12, "valence_spin_splitting_coefficient_α_eV_Å": 0.11, "conduction_spin_splitting_meV": 0, "conduction_spin_splitting_coefficient_α_eV_Å": "under 0.05"}, "measured": ["Measured: band gap 1.8 eV."], "ground_state": {"method": "r²SCAN+rVV10", "program": "dft", "energy_above_hull_meV_per_atom": 0, "magnetic_order": "none"}, "notes_on_the_results": {"notes": ["Without the coupling, neither edge is a threefold level that lies clear of the other bands, so no split-off energy is given.", "Spins at the valence edge: the band's two branches lie 12 meV apart. The edge lies 0.057 Å⁻¹ from Γ, where time reversal makes them meet, and 2.7 meV higher than the band there. Near Γ they part by 2αk, with a linear coefficient α of 0.11 eV Å along [0 1 0], 0.05 along [1 0 0], and next to nothing at right angles to both. The spins mix Rashba's pattern with Dresselhaus's. Their component along any one axis makes up at most 90% of their squared length, with each direction of k weighted by its splitting squared. But the spin–orbit field that splits the branches keeps less to one axis than the spins do, since they follow it more fully along some axes than along others. The field's share, which is the largest α² over the sum of α² along α's three principal axes, is 82%, and counts as the overall share. Rashba's pattern makes up 80% of the spins' squared length, with the same weights.", "Spins at the conduction edge: the band's two branches lie within 1 meV of each other. Near the zone-boundary point k = (0.5, 0.5, 0.5) they have no splitting that is linear in k, or one with a coefficient under 0.05 eV Å. The fit gives about 0.027, which is too small to be resolved here."]}, "run_times": {"this_property": ["r²SCAN single point (24 atoms, 3×3×3 k-mesh): 28 s on 4 vCPUs (AMD EPYC).", "r²SCAN single point (24 atoms, 54 k-points): 19 s on 16 vCPUs (AMD EPYC).", "r²SCAN single point with band energies, 3 runs (24 atoms, 3×3×3 k-mesh): from 18 s (bands at 10 k-points) to 39 s (bands at 47 k-points) on 16 vCPUs (AMD EPYC), summing to 84 s.", "r²SCAN+SOC single point with band energies (24 atoms, 3×3×3 k-mesh, with a search for the band edges over many further k-points): 3.8 min on 16 vCPUs (AMD EPYC).", "Together these used 90 vCPU-minutes."]}}